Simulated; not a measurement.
{"formula": "Dy2O3", "space_group": "P-3m1", "property": "point defect", "of": {"defect": "Cl on O's site", "site": ["O", "1a", 0, 0, 0]}, "method": {"name": "r²SCAN supercell at one k-point, searched from several starting structures in PBEsol, corrected for its size, and set against HSE06's band edges", "program": "VASP 6.6.1, with our DFT code for the band edges and the permittivity, and pydefect 0.10.1 for the correction", "known_error": "Twenty donors' levels were 0.15 eV from measured ones on average, but the seven deeper than 0.1 eV were 0.4 off and the worst 1.4; formation energies were 0.5 eV off for Schottky and Frenkel pairs, nearly all in halides, and a like calculation of neutral oxygen vacancies was 0.8 eV off."}, "notes": ["Charges from +1 to −1 were calculated, in a supercell of 70 atoms whose images lie 9.7 Å apart. There, at one mean-value k-point, away from Γ, VASP relaxed nine defect structures with PBEsol, and then, with r²SCAN, the best at each charge that the defect held. A relaxation stops, often at its first step in the second functional, once it is predicted to gain under 4 meV more in the first or 8 meV in the second, and that gain is counted. One that runs out of steps may have up to 50 meV left. The size correction (after Kumagai and Oba) uses a static permittivity of 18.4 to 18.8 by axis. Of two sites it is on the one that is lowest at a charge of +1, by 1.53 eV in PBEsol. Its other charges were started only there, and on another site its levels may differ.", "Aligned by the mean electrostatic potential, HSE06's valence-band top lies 0.71 eV below r²SCAN's, and its conduction-band bottom 0.32 eV above r²SCAN's, whose gap is 4.72 eV with the supercell's settings. The 4f electrons of Dy are held in the core, so any band edge, level or trapping that they would bring is left out. Unless it is said below, a deep level stays put while those edges move, so its depth changes by that edge's shift.", "The remaining notes are on the crystal's structure and ground state.", "Dy is calculated as trivalent, with its 4f electrons held in the core, so their moment and levels are left out. Its PAW file is pslibrary's, regenerated with an added f projector that was set by agreement with VASP.", "The gap in r²SCAN is usually too narrow, but the 4f levels that are left out, above all Pr's and Tb's, can really lie inside a wide gap, and make the real one narrower still."], "caution": "Some of these results are doubtful; see the notes after them.", "structure": {"cell": {"a": 3.656, "c": 5.808}, "sites": [["Dy", "2d", "1/3", "2/3", 0.2491], ["O", "1a", 0, 0, 0], ["O", "2d", "1/3", "2/3", 0.6459]], "relaxed_in": "r²SCAN", "starting_structure": "a calculated one from the Open Quantum Materials Database"}, "values": {"host_band_gap_eV": 5.75, "stable_charges": null, "transition_levels": [{"charges": "+1/0", "above_valence_band_eV": null, "below_conduction_band_eV": null}], "formation_energy_with_fermi_level_at_valence_band_top_eV": {"+1": -2.73, "0": null}, "formation_energy_with_fermi_level_in_mid_gap_eV": 0.14, "growth_for_these_energies": {"favours_the_defect": "most", "chemical_potentials_from_elements_at_0_K_eV": {"Cl": -4.12, "O": -6.45}, "in_equilibrium_with": ["elemental Dy", "solid Dy₃O₄Cl from OQMD"]}}, "ground_state": {"method": "r²SCAN", "program": "our DFT code", "energy_above_hull_meV_per_atom": 44, "magnetic_order_without_4f_moments": "none"}, "notes_on_the_results": {"notes": ["The level (+1/0) isn't settled: at a charge of 0, the search for a trapped electron found only one that has at most a quarter of its orbital on any one atom, and whose depth this method can't give. Such a carrier can still be a small polaron that one atom shares with its neighbours. By r²SCAN or r²SCAN+rVV10, with the self-interaction taken out, most that we examined had over two thirds of their orbital on seven atoms. Whatever that state's energy, the charges +1 and −1 cross 5.33 eV above the valence-band top and 0.42 eV below the conduction-band bottom, so the donor level is at least that deep.", "At a charge of +1, it has 6 Dy at 2.73 Å and 6 O at 2.93 to 2.95 Å, where O had 6 Dy at 2.56 Å and 6 O at 2.95 Å. At a charge of −1, it has 6 Dy at 2.72 to 2.76 Å and 6 O at 2.84 to 3.01 Å, where O had 6 Dy at 2.56 Å and 6 O at 2.95 Å.", "These further numbers aren't settled. At a charge of 0 the search for a trapped electron found one that is bound by 0.60 eV, but only 18% of it lies on its leading atom. The distortion that traps the electron costs 1.04 eV, so that its light would peak at 4.11 eV.", "Whether a charge more negative than 0 is stable isn't known, since that turns on an energy that this method can't give.", "These numbers aren't settled, and are only for information. The charges that came out stable are +1 and −1. With the Fermi level at the valence-band top, the formation energy came out at 2.98 eV or less at a charge of 0 and 7.92 eV at −1. A bound isn't a run's energy, but that of the next charge with a weakly bound carrier added. Counted from the valence-band top, the runs put the level (+1/−1) at 5.33 eV.", "Cl₂ and O₂ are taken as no richer than at 1000 K and 1 bar, and all else is at 0 K. With the Fermi level less than 2.73 eV above the valence-band top its energy is below zero, so it would form until it had pushed the Fermi level back.", "Only the nearest neighbours are listed, so longer bonds may be left out. HSE06 often makes so wide a gap too narrow, by a few tenths of an eV or, in the widest, by over 2 eV, so levels may lie further from one edge or both than is given, and one just inside the true gap may be missed. The edges' error also passes into the formation energies of charged states, and of those with a shallow or localised carrier.", "The remaining notes are on the crystal's structure and ground state.", "The crystal lies 44 meV per atom above another structure of this formula, one from the Materials Project in space group Ia-3."]}, "run_times": {"this_property": ["Our DFT code, r²SCAN single point (5 atoms, 196 k-points): 5 s on 4 vCPUs (AMD EPYC).", "Our DFT code, HSE06 single point with band energies (5 atoms, 100 k-points, bands at 3 k-points): 19 s on 16 vCPUs (AMD EPYC).", "Our DFT code, r²SCAN single point with band energies (5 atoms, 320 k-points, bands at 4 k-points): 5 s on 4 vCPUs (AMD EPYC).", "Our DFT code, r²SCAN DFPT Γ-point phonons, permittivity and Born charges with their ground state (5 atoms, 196 k-points, 256-point k-mesh for the field's response in a reduced basis, 864-point k-mesh for the sum of the electric susceptibility): 90 s on 4 vCPUs (AMD EPYC).", "pydefect, finite-size charge corrections, 12 runs: 2 to 4 s each on 4 vCPUs (AMD EPYC), summing to 32 s.", "Its runs, timed or not, include those on the perfect crystal, and any on an element, but not those behind its hull of competing phases."]}}